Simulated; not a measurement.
{"formula": "MgZr2Ni9", "space_group": "P4/mmm", "property": "relaxed structure and formation energy", "method": {"name": "r²SCAN", "program": "dft", "known_error": "On magnetic metals in our tests, it missed measured formation enthalpies by 0.08 eV per atom and volumes by 2% on average. Its competing phases and elements may have used any of our builds. Put on one zero, their energies agreed within 0.13 meV per atom in nine of ten, but about one magnetic run in fifty ended in another state."}, "notes": ["A learned potential took the relaxation's first steps, and DFT finished it. No distortion of lower symmetry was looked for, except any that an order of spins or orbitals brings, so the crystal may be unstable against one.", "The hull is built from a list of measured and predicted phases of these elements, in the same method. Most of those were relaxed by a learned potential and then loosely by DFT, which in a few left the potential's cell as it was.", "In our tests the cohesive energies of 22 transition metals missed by 0.4 eV per atom on average, and a compound carries its elements' errors in proportion.", "The states at the Fermi level are averaged over about 0.1 eV.", "A label such as Ni1 counts that element's sites, in the structure's order.", "The formation energy is relative to hcp Mg, ω-Zr (lower in r²SCAN than its usual form) and ferromagnetic fcc Ni.", "Our list of phases has no other structure of this formula, so none was compared.", "r²SCAN can give a metal moments that are too large, or that the real one lacks, and can choose the wrong order."], "caution": "Some of these results are doubtful; see the notes after them.", "structure": {"cell": {"a": 3.693, "c": 10.951}, "sites": [["Mg", "1a", 0, 0, 0], ["Zr", "2g", 0, 0, 0.3273], ["Ni", "1c", 0.5, 0.5, 0], ["Ni", "2e", 0, 0.5, 0.5], ["Ni", "2h", 0.5, 0.5, 0.3314], ["Ni", "4i", 0, 0.5, 0.1598]], "relaxed_in": "r²SCAN", "before_relaxation": {"source": "a calculated one from the Alexandria database", "space_group": "P4/mmm", "cell": {"a": 3.732, "c": 11.092}, "sites": [["Mg", "1a", 0, 0, 0], ["Zr", "2g", 0, 0, 0.3276], ["Ni", "1c", 0.5, 0.5, 0], ["Ni", "2e", 0, 0.5, 0.5], ["Ni", "2h", 0.5, 0.5, 0.3319], ["Ni", "4i", 0, 0.5, 0.1606]]}}, "values": {"formation_energy_eV_per_atom": -0.293, "energy_above_hull_meV_per_atom": 50, "cohesive_energy_eV_per_atom": 4.87, "band_gap_eV": 0.0, "states_at_fermi_level_per_eV_per_atom": 0.39, "unenhanced_sommerfeld_coefficient_mJ_per_K2_per_mol_of_atoms": 0.92, "density_g_per_cm3": 8.17, "volume_Å3_per_atom": 12.44, "magnetic_order": "ferromagnetic", "kind_of_order_is_decided_in_this_method": false, "net_moment_μB_per_formula_unit": 1.19, "dimensions_of_bonding": 3, "is_polar": false, "nearest_neighbours_Å": {"Mg–Ni": 2.54, "Ni–Ni": 2.54, "Zr–Ni": 2.6}, "neighbours": {"Mg": "12 Ni (8 at 2.54 and 4 at 2.61 Å) [cuboctahedron]", "Zr": "12 Ni (4 at 2.60, 4 at 2.61 and 4 at 2.64 Å) [cuboctahedron]", "Ni1": "8 Ni at 2.54 Å and 4 Mg at 2.61 Å [cuboctahedron]", "Ni2": "8 Ni at 2.61 Å and 4 Zr at 2.64 Å [cuboctahedron]", "Ni3": "8 Ni (4 at 2.61 and 4 at 2.63 Å) and 4 Zr at 2.61 Å [cuboctahedron]", "Ni4": "2 Mg at 2.54 Å, 8 Ni (2 at 2.54, 4 at 2.61 and 2 at 2.63 Å) and 2 Zr at 2.60 Å [cuboctahedron]"}, "shortest_distances_of_other_pairs_Å": {"Mg–Zr": 3.58, "Mg–Mg": 3.69, "Zr–Zr": 3.69}, "lowest_mixture_of_other_formulas": [{"formula": "Zr2Ni7", "space_group": "C2/m", "share_of_atoms": 0.75, "formation_energy_eV_per_atom": -0.402, "structure_is_from": "the Materials Project"}, {"formula": "MgNi2", "space_group": "P6_3/mmc", "share_of_atoms": 0.25, "formation_energy_eV_per_atom": -0.167, "structure_is_from": "the Materials Project"}], "energy_above_that_mixture_meV_per_atom": 50}, "notes_on_the_results": {"notes": ["The magnetic order is undecided, since the lowest states are too close to rank with confidence."]}, "run_times": {"relaxation_and_ground_state": ["The learned potential PET-OMat, first guess at the structure, which DFT may not use (12 atoms): 9 s on 4 vCPUs (AMD EPYC).", "r²SCAN single point, 9 runs (12 atoms): from 18 s (288 k-points, light settings) to 82 s (288 k-points, spin-polarised, light settings) on 4 vCPUs, summing to 7.3 min.", "r²SCAN single point, 7 runs (spin-polarised): from 13 s (12 atoms, 784 k-points) to 41 s (24 atoms, 144 k-points, light settings) on 16 vCPUs, summing to 3.2 min.", "r²SCAN relaxation, 2 runs (12 atoms, spin-polarised): 16 s (588 k-points, 4 steps) and 18 s (256 k-points, 5 steps) on 16 vCPUs.", "r²SCAN single point, 4 runs (24 atoms, 144 k-points, spin-polarised, light settings): 3.4 to 5.8 min each on 16 vCPUs (Intel Xeon), summing to 17 min.", "r²SCAN single point with band energies (12 atoms, 784 k-points, bands at 149 k-points, spin-polarised): 55 s on 16 vCPUs (Intel Xeon).", "Together these used 6.4 vCPU-hours."]}}